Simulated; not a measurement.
{"formula": "Ba2Pt6BP", "space_group": "R-3m", "property": "relaxed structure and formation energy", "method": {"name": "r²SCAN", "program": "our DFT code", "known_error": "On alloys and other crystals with few anions or none in our tests, it missed measured formation enthalpies by 0.05 eV per atom and volumes by 1.5% on average. Its competing phases and elements may have used any of our builds. Put on one zero, their energies agreed within 0.13 meV per atom in nine of ten, but about one magnetic run in fifty ended in another state."}, "notes": ["A learned potential took the relaxation's first steps, and DFT finished it. No distortion of lower symmetry was looked for, except any that an order of spins or orbitals brings, so the crystal may be unstable against one.", "The values with spin–orbit coupling rest on a further run, with no atom moved. All the others leave it out. In our tests on six compounds, our DFT code and VASP differed by 0.01 eV per atom on average in the coupling's effect on the formation energy.", "The hull is built from a list of measured and predicted phases of these elements, in the same method. Most of those were relaxed by a learned potential and then loosely by DFT, which in a few left the potential's cell as it was.", "In our tests the cohesive energies of 22 transition metals missed by 0.4 eV per atom on average, and a compound carries its elements' errors in proportion.", "The states at the Fermi level are averaged over about 0.1 eV.", "Our list of phases has no other structure of this formula, so none was compared."], "values": {"formation_energy_eV_per_atom": -0.736, "energy_above_hull_meV_per_atom": 77, "cohesive_energy_eV_per_atom": 5.51, "band_gap_eV": 0.0, "states_at_fermi_level_per_eV_per_atom": 0.37, "unenhanced_sommerfeld_coefficient_mJ_per_K2_per_mol_of_atoms": 0.86, "density_g_per_cm3": 12.98, "volume_Å3_per_atom": 19.03, "magnetic_order": "none", "formation_energy_with_spin_orbit_eV_per_atom": -0.693, "band_gap_with_spin_orbit_eV": 0.0, "states_at_fermi_level_with_spin_orbit_per_eV_per_atom": 0.37, "dimensions_of_bonding": 3, "is_polar": false, "nearest_neighbours_Å": {"Pt–B": 2.24, "Pt–P": 2.44, "Ba–Pt": 3.3}, "neighbours": {"Ba": "12 Pt (3 at 3.30, 3 at 3.31 and 6 at 3.37 Å), 1 B at 3.47 Å and 3 Ba at 3.93 Å", "Pt": "1 B at 2.24 Å, 1 P at 2.44 Å, 4 Pt (2 at 2.72 and 2 at 2.76 Å) and 4 Ba (1 at 3.30, 1 at 3.31 and 2 at 3.37 Å)", "B": "6 Pt at 2.24 Å and 2 Ba at 3.47 Å [BPt₆Ba₂ cube]", "P": "6 Pt at 2.44 Å"}, "shortest_distances_of_other_pairs_Å": {"Ba–P": 3.73}, "lowest_mixture_of_other_formulas": [{"formula": "BaPt4B", "space_group": "Pnma", "share_of_atoms": 0.6, "formation_energy_eV_per_atom": -0.655, "structure_is_by_analogy": true}, {"formula": "BaPt2P", "space_group": "I4_1/amd", "share_of_atoms": 0.4, "formation_energy_eV_per_atom": -1.05, "structure_is_from": "Alexandria"}], "energy_above_that_mixture_meV_per_atom": 77}, "structure": {"cell": {"a": 6.329, "c": 16.456}, "sites": [["Ba", "6c", 0, 0, 0.2108], ["Pt", "18h", 0.1454, 0.8546, 0.6126], ["B", "3a", 0, 0, 0], ["P", "3b", 0, 0, 0.5]], "relaxed_in": "r²SCAN", "before_relaxation": {"source": "a calculated one from the Alexandria database", "space_group": "R-3m", "cell": {"a": 6.369, "c": 16.672}, "sites": [["Ba", "6c", 0, 0, 0.212], ["Pt", "18h", 0.1461, 0.8539, 0.6121], ["B", "3a", 0, 0, 0], ["P", "3b", 0, 0, 0.5]]}}, "notes_on_the_results": {"notes": ["The formation energy is relative to bcc Ba, fcc Pt, α-rhombohedral B and black P (measured enthalpies usually start from red P or else from white P, which lies higher).", "No lower state came from starting with parallel spins."]}, "run_times": {"relaxation_and_ground_state": ["The learned potential PET-MAD, first guess at the structure, which DFT may not use (10 atoms): 19 s on 4 vCPUs (AMD EPYC).", "Our DFT code, r²SCAN single point, 5 runs (10 atoms): from 8 s (6×6×6 k-mesh, light settings) to 15 s (448 k-points) on 4 vCPUs (AMD EPYC), summing to 58 s.", "Our DFT code, r²SCAN relaxation (10 atoms, 6×6×6 k-mesh, 5 steps): 7 s on 16 vCPUs (AMD EPYC).", "Our DFT code, r²SCAN single point with band energies (10 atoms, 320 k-points, bands at 162 k-points): 13 s on 16 vCPUs (AMD EPYC).", "Our DFT code, r²SCAN single point with density of states (10 atoms, 100 k-points, 800-point k-mesh for the density of states): 19 s on 4 vCPUs (AMD EPYC).", "Our DFT code, r²SCAN+SOC single point with density of states (10 atoms, 100 k-points, 800-point k-mesh for the density of states): 18 s on 16 vCPUs (AMD EPYC).", "Together these used 17 vCPU-minutes."]}}